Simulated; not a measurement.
{"formula": "RbO3", "space_group": "P2_1/c", "property": "phonon spectrum", "method": {"name": "harmonic phonons by finite displacements in r²SCAN", "program": "The DFT code for the forces and phonopy 4.13 for the interpolation, with our own scripts for the force constants and sums", "known_error": "In our tests of r²SCAN on magnetic insulators, mostly with a U, the highest optical frequency at Γ, without any longitudinal shift, was typically 1% from the measured one and at worst 35% (17 crystals), and the entropy, which lacks the spins' part, up to 22% too low (4)."}, "notes": ["The force constants are from frozen waves at 8 distinct wavevectors, on a superlattice that is at least 11 Å across.", "The LO–TO splitting is from Born charges and ε∞ found by perturbation theory with PBEsol, on the crystal as relaxed in PBEsol, so the longitudinal modes and the highest frequency are less sure than the rest.", "The sums over the modes are given whether or not the crystal survives to each temperature, and leave out anharmonicity, thermal expansion and the spins' part.", "An instability between the calculated wavevectors could be missed, as could a weak one to a uniform strain.", "The Debye temperature is that of a Debye spectrum with the same mean frequency, and can lie far from the usual one, which rests on the sound waves.", "The dispersion's lines are in the reciprocal axes of the conventional cell, and run from Γ up to the wave that doubles the primitive cell. A point with * is interpolated, which is least sure for the lowest branches, and can make a real mode imaginary. At ζ = 0 the longitudinal modes have their shift for that direction.", "Wavevectors q are in the reciprocal axes of the conventional cell.", "The remaining notes are on the crystal's structure and ground state.", "r²SCAN can choose the wrong magnetic order, or give one to a crystal that really has none."], "caution": "The crystal's structure or ground state is in some doubt; see the notes after the results.", "structure": {"cell": {"a": 6.426, "b": 5.964, "c": 8.756, "beta": 122.49}, "sites": [["Rb", "4e", 0.2267, 0.2443, 0.0851], ["O", "4e", 0.0955, 0.5627, 0.7901], ["O", "4e", 0.2828, 0.7057, 0.8885], ["O", "4e", 0.3201, 0.7493, 0.5525]], "relaxed_in": "r²SCAN", "starting_structure": "a calculated one from the Materials Project"}, "values": {"has_imaginary_modes": false, "highest_frequency_cm-1": 1087, "optical_frequencies_at_gamma_cm-1": [44, 50, 56, 64, 71, 72, 73, 74, 83, 83, 88, 93, 94, 94, 99, 107, 113, 119, 119, 122, 125, 137, 139, 141, 144, 145, 149, 156, 157, 168, 168, 178, 192, 637, 638, 638, 640, 874, 875, 886, 906, 1083, 1084, 1085, 1087], "frequencies_at_zone_boundary_cm-1": {"q = (0, 0, 1/2)": [36, 36, 40, 40, 58, 58, 73, 73, 76, 76, 81, 81, 84, 84, 88, 88, 97, 97, 111, 111, 118, 118, 125, 125, 137, 137, 142, 142, 147, 147, 162, 162, 170, 170, 190, 190, 638, 638, 639, 639, 880, 880, 926, 926, 1083, 1083, 1086, 1086], "q = (1/2, 0, 0)": [36, 40, 52, 55, 57, 63, 65, 69, 79, 81, 82, 82, 85, 86, 87, 92, 94, 106, 109, 112, 116, 120, 127, 129, 134, 138, 140, 144, 148, 150, 157, 159, 166, 168, 178, 203, 638, 638, 639, 640, 888, 888, 895, 905, 1082, 1084, 1086, 1087], "q = (1/2, 0, 1/2)": [38, 38, 42, 42, 61, 61, 66, 66, 72, 72, 82, 82, 87, 87, 93, 93, 101, 101, 108, 108, 119, 119, 125, 125, 138, 138, 143, 143, 149, 149, 162, 162, 168, 168, 187, 187, 638, 638, 640, 640, 880, 880, 891, 891, 1083, 1083, 1086, 1086], "q = (0, 1/2, 0)": [43, 43, 49, 49, 60, 60, 65, 65, 73, 73, 75, 75, 83, 83, 87, 87, 97, 97, 102, 102, 124, 124, 127, 127, 140, 140, 144, 144, 153, 153, 159, 159, 173, 173, 193, 193, 638, 638, 639, 639, 870, 870, 905, 905, 1084, 1084, 1086, 1086], "q = (0, 1/2, 1/2)": [48, 48, 51, 51, 58, 58, 59, 59, 76, 76, 77, 77, 90, 90, 95, 95, 99, 99, 100, 100, 124, 124, 129, 129, 138, 138, 143, 143, 149, 149, 158, 158, 176, 176, 183, 183, 638, 638, 639, 639, 877, 877, 910, 910, 1084, 1084, 1085, 1085], "q = (1/2, 1/2, 1/2)": [49, 49, 55, 55, 58, 58, 62, 62, 77, 77, 83, 83, 89, 89, 91, 91, 100, 100, 103, 103, 119, 119, 124, 124, 139, 139, 145, 145, 153, 153, 154, 154, 174, 174, 186, 186, 637, 637, 640, 640, 882, 882, 891, 891, 1085, 1085, 1085, 1085], "q = (1/2, 1/2, 0)": [51, 51, 54, 54, 62, 62, 70, 70, 74, 74, 78, 78, 86, 86, 93, 93, 102, 102, 111, 111, 119, 119, 127, 127, 138, 138, 143, 143, 145, 145, 159, 159, 171, 171, 186, 186, 637, 637, 640, 640, 880, 880, 903, 903, 1084, 1084, 1085, 1085]}, "dispersion_cm-1": {"(ζ, 0, 0)": {"ζ = 0": [0, 0, 0, 44, 50, 56, 64, 71, 72, 73, 74, 83, 83, 88, 93, 94, 94, 99, 107, 113, 119, 122, 125, 135, 137, 139, 144, 145, 149, 150, 157, 164, 168, 168, 178, 206, 638, 638, 638, 639, 874, 886, 896, 906, 1083, 1084, 1085, 1087], "ζ = 1/4*": [22, 26, 49, 50, 56, 56, 61, 70, 70, 78, 79, 80, 83, 84, 90, 93, 95, 108, 109, 111, 118, 122, 123, 133, 136, 137, 142, 144, 148, 150, 158, 161, 167, 168, 178, 204, 638, 638, 639, 640, 879, 886, 897, 906, 1083, 1084, 1086, 1087], "ζ = 1/2": [36, 40, 52, 55, 57, 63, 65, 69, 79, 81, 82, 82, 85, 86, 87, 92, 94, 106, 109, 112, 116, 120, 127, 129, 134, 138, 140, 144, 148, 150, 157, 159, 166, 168, 178, 203, 638, 638, 639, 640, 888, 888, 895, 905, 1082, 1084, 1086, 1087]}, "(0, ζ, 0)": {"ζ = 0": [0, 0, 0, 44, 50, 55, 64, 71, 72, 74, 76, 83, 83, 88, 94, 94, 99, 105, 107, 113, 119, 119, 122, 125, 137, 139, 141, 144, 146, 154, 156, 157, 168, 178, 192, 203, 637, 638, 638, 639, 874, 875, 886, 920, 1083, 1084, 1085, 1087], "ζ = 1/4*": [23, 26, 39, 48, 53, 59, 65, 66, 73, 74, 74, 81, 85, 88, 88, 93, 99, 100, 101, 109, 121, 122, 124, 128, 137, 140, 143, 144, 148, 155, 156, 158, 170, 177, 191, 199, 637, 638, 639, 640, 872, 873, 893, 916, 1083, 1084, 1085, 1087], "ζ = 1/2": [43, 43, 49, 49, 60, 60, 65, 65, 73, 73, 75, 75, 83, 83, 87, 87, 97, 97, 102, 102, 124, 124, 127, 127, 140, 140, 144, 144, 153, 153, 159, 159, 173, 173, 193, 193, 638, 638, 639, 639, 870, 870, 905, 905, 1084, 1084, 1086, 1086]}, "(0, 0, ζ)": {"ζ = 0": [0, 0, 0, 44, 50, 57, 64, 71, 72, 73, 74, 83, 83, 93, 94, 94, 94, 99, 109, 113, 119, 122, 122, 125, 137, 139, 141, 144, 145, 149, 157, 168, 168, 173, 178, 203, 638, 638, 638, 639, 874, 886, 906, 928, 1083, 1085, 1085, 1087], "ζ = 1/4*": [18, 21, 41, 47, 52, 54, 58, 73, 75, 75, 77, 82, 83, 90, 90, 94, 96, 99, 110, 113, 117, 121, 124, 125, 137, 138, 141, 144, 145, 149, 157, 167, 168, 171, 181, 199, 638, 638, 639, 639, 876, 883, 915, 929, 1083, 1084, 1085, 1087], "ζ = 1/2": [36, 36, 40, 40, 58, 58, 73, 73, 76, 76, 81, 81, 84, 84, 88, 88, 97, 97, 111, 111, 118, 118, 125, 125, 137, 137, 142, 142, 147, 147, 162, 162, 170, 170, 190, 190, 638, 638, 639, 639, 880, 880, 926, 926, 1083, 1083, 1086, 1086]}}, "density_of_states": {"bin_width_cm-1": 100, "percent_of_modes": [36, 39, 0, 0, 0, 0, 8, 0, 6, 3, 8]}, "mean_frequency_cm-1": 299, "mean_frequency_by_element_cm-1": {"Rb": 77, "O": 373}, "debye_temperature_of_the_mean_frequency_K": 573, "widest_gap_cm-1": 431, "branch_groups": [{"branches": 36, "range_cm-1": [0, 206], "kinetic_energy_percent": {"O": 67, "Rb": 33}}, {"branches": 4, "range_cm-1": [637, 641], "kinetic_energy_percent": {"O": 100}}, {"branches": 4, "range_cm-1": [870, 929], "kinetic_energy_percent": {"O": 100}}, {"branches": 4, "range_cm-1": [1082, 1087], "kinetic_energy_percent": {"O": 100}}], "zero_point_energy_meV_per_atom": 55.6, "vibrational_free_energy_meV_per_atom": {"50 K": 55, "100 K": 49, "200 K": 28, "298 K": -2, "600 K": -133, "1000 K": -361}, "vibrational_entropy_J_per_K_mol_atoms": {"50 K": 5.5, "100 K": 14.2, "200 K": 25.8, "298 K": 33.5, "600 K": 48.6, "1000 K": 60.7}, "isochoric_heat_capacity_J_per_K_mol_atoms": {"50 K": 9.3, "100 K": 15.1, "200 K": 18.3, "298 K": 20.1, "600 K": 23.0, "1000 K": 24.1}, "isochoric_specific_heat_at_298_K_J_per_g_K": 0.601, "mean_on_site_force_constant_N_per_m": {"Rb": 36, "O": 260}, "rms_displacement_along_one_axis_at_298_K_Å": {"Rb": 0.159, "O": 0.189}, "rms_displacement_along_one_axis_at_0_K_Å": {"Rb": 0.055, "O": 0.084}, "rms_displacement_by_axis_at_298_K_Å": {"Rb": {"a": 0.158, "b": 0.163, "c": 0.163}, "O": {"a": 0.194, "b": 0.198, "c": 0.185}}}, "ground_state": {"method": "r²SCAN", "program": "dft", "energy_above_hull_meV_per_atom": 42, "magnetic_order": "antiferromagnetic"}, "notes_on_the_results": {"notes": ["The optical frequencies at Γ are without the shift of the longitudinal modes, which takes none above the highest.", "The zone's boundary is listed only where a wave doubles the cell. The softest mode there has 62% of its kinetic energy on Rb and 38% on O. O moves furthest.", "The forces are those of its calculated antiferromagnetic order at 0 K.", "The remaining notes are on the crystal's structure and ground state.", "Where a spin is spread over several atoms, as here, the gap in r²SCAN was typically about half of HSE06's in our tests."]}, "run_times": {"this_property": ["r²SCAN single point, 109 runs (spin-polarised): from 13 s (16 atoms, 96 k-points) to 43 s (32 atoms, 48 k-points) on 16 vCPUs (AMD EPYC), summing to 52 min.", "PBEsol single point (16 atoms, 36 k-points, spin-polarised): 16 s on 4 vCPUs (AMD EPYC).", "PBEsol single point (16 atoms, 150 k-points, spin-polarised): 13 s on 16 vCPUs (AMD EPYC).", "PBEsol relaxation (16 atoms, 60 k-points, spin-polarised, 7 steps): 16 s on 16 vCPUs (AMD EPYC).", "PBEsol single point with band energies, 2 runs (16 atoms, 150 k-points, spin-polarised): 14 s (bands at 30 k-points) and 30 s (bands at 162 k-points) on 16 vCPUs (AMD EPYC).", "PBEsol DFPT permittivity and Born charges with their ground state (16 atoms, 90 k-points, further k-points of its own for the field's response, spin-polarised): 38 s on 16 vCPUs (AMD EPYC).", "phonopy, phonon spectrum and thermal properties from given force constants (16 atoms): 5 s on 4 vCPUs (AMD EPYC).", "phonopy, phonon density of states from given force constants (16 atoms): 3 s on 4 vCPUs (AMD EPYC).", "phonopy, phonon dispersion from given force constants (16 atoms): 2 s on 4 vCPUs (AMD EPYC).", "Together these used 14 vCPU-hours."]}}